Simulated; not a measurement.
{"formula": "Ba2Pd3PtGa4", "space_group": "P-4m2", "property": "plasma frequency and Fermi velocity", "method": {"name": "r²SCAN", "program": "The DFT code and BoltzTraP2 26.3.1", "known_error": "In our tests on 28 metals, its plasma frequencies missed the measured ones by 13% in the median and were mostly too high, most of all in the magnets Fe and FeSn, at 1.7 and 2.6 times the measured."}, "notes": ["BoltzTraP2 interpolated the bands from 654 irreducible k-points. The sums over the Fermi surface are at 300 K, without spin–orbit coupling. The plasma frequency is Drude's, unscreened. All electrons are taken to have one mean free path λ, which isn't calculated. Correlations that make electrons heavier are left out."], "values": {"plasma_frequency_eV": 4.36, "rms_fermi_velocity_1e5_m_per_s": 5.51, "resistivity_times_mean_free_path_1e-16_ohm_m2": 15.1, "lowest_plasma_frequency_eV": 2.93, "highest_plasma_frequency_eV": 4.93, "resistivity_times_mean_free_path_along_best_axis_1e-16_ohm_m2": 11.5, "resistivity_times_mean_free_path_along_worst_axis_1e-16_ohm_m2": 39.3}, "structure": {"cell": {"a": 4.498, "c": 10.496}, "sites": [["Ba", "2g", 0, 0.5, 0.2466], ["Pd", "1a", 0, 0, 0], ["Pd", "2g", 0, 0.5, 0.6249], ["Pt", "1b", 0.5, 0.5, 0], ["Ga", "1c", 0.5, 0.5, 0.5], ["Ga", "1d", 0, 0, 0.5], ["Ga", "2g", 0, 0.5, 0.8847]], "relaxed_in": "r²SCAN", "starting_structure": "a calculated one from the Alexandria database"}, "ground_state": {"method": "r²SCAN", "program": "dft", "energy_above_hull_meV_per_atom": 47, "magnetic_order": "none"}, "notes_on_the_results": {"notes": ["The plasma frequency is 4.93 eV in the ab plane and 2.93 along c, with a root mean square of 4.36. On their own k-mesh, these sums have 0.51 states per eV and atom at the Fermi level.", "The resistivity times λ is 11.5 × 10⁻¹⁶ Ω m² in the ab plane and 39.3 along c, with a harmonic mean of 15.1."]}, "run_times": {"this_property": ["r²SCAN single point with band energies (10 atoms, 216 k-points, bands at 50 k-points): 37 s on 4 vCPUs (AMD EPYC).", "r²SCAN single point with band energies, 6 runs (10 atoms, 216 k-points): from 20 s (bands at 105 k-points) to 47 s (bands at 654 k-points) on 16 vCPUs (AMD EPYC), summing to 3.5 min.", "BoltzTraP2, band interpolation and Boltzmann transport, 4 runs (10 atoms, 10 bands): from 4 s (50 irreducible k-points) to 8 s (654 irreducible k-points) on 4 vCPUs (AMD EPYC), summing to 23 s.", "Together these used 61 vCPU-minutes."]}}